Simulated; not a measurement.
{"formula": "SrPtWO6", "space_group": "P312", "property": "Bader charges", "method": {"name": "r²SCAN, with Bader's analysis of the density", "program": "our DFT code", "known_error": "In our tests on over 100 crystals, our DFT code's and VASP's mean charges of an element differed by 0.01 e in the median, and by about 0.3 e at most, in perchlorates, where our DFT code's match a calculation with all the electrons."}, "notes": ["A Bader charge is not an oxidation state: in a salt it's usually smaller, and in an alloy it also counts how the atoms share the space.", "Our own script averages the atoms' charges, and gives any maximum of the density on a bond between two like atoms of a non-metal or metalloid to those atoms.", "The values leave out spin–orbit coupling.", "The remaining notes are on the crystal's structure and ground state.", "In our tests on compounds of Rh, Ir, Pd, Pt or Au with oxygen or a halogen, the gap in r²SCAN was typically 30 to 50% narrower than HSE06's, which may itself be too wide.", "With spin–orbit coupling a gap in r²SCAN is usually too narrow, so it needn't be nearer the real one than the gap without."], "structure": {"cell": {"a": 5.254, "c": 5.322}, "sites": [["Sr", "1a", 0, 0, 0], ["Pt", "1d", "1/3", "2/3", 0.5], ["W", "1f", "2/3", "1/3", 0.5], ["O", "6l", 0.3813, 0.0127, 0.2984]], "relaxed_in": "r²SCAN", "starting_structure": "a calculated one from the Alexandria database"}, "values": {"mean_charges_e": {"Sr": 1.72, "Pt": 1.64, "W": 3.12, "O": -1.08}, "mean_basin_volumes_Å3": {"Sr": 17.7, "Pt": 12.9, "W": 8.8, "O": 14.6}}, "ground_state": {"method": "r²SCAN", "program": "our DFT code", "energy_above_hull_meV_per_atom": 115, "magnetic_order": "none"}, "run_times": {"this_property": ["Our DFT code, r²SCAN single point with Bader charges (9 atoms, 7×7×7 k-mesh): 14 s on 4 vCPUs (AMD EPYC)."]}}